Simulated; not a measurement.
{"fragment": "cyclo[CH(SiI3)CHCHCHCH]", "formula": "SiC5H5I3", "face": "δ-Ni₂Si(100)", "about": "Part of a network of reactions for the thermal atomic layer deposition of Ni2Si on itself. The slab was cut from the crystal at rev-vdW-DF2's lattice (a = 5.016, b = 3.715, c = 7.040 Å), and is 6.9 Å thick, with its lowest 44% of atoms held and Ni outermost. In rev-vdW-DF2 it had the lowest surface energy, by only 1 to 3%, of 57 endings of 9 low-index faces that aren't polar, each in its smallest cell, at chemical potentials midway between those of the film's equilibria with its two neighbouring solids. In rev-vdW-DF2's tests of this slab with Cl, CO and an adatom, a finer k-mesh than the energies' moved an energy of adsorption by up to 0.007 eV (0.5%), a wider cell (where the site was the same) by 0.009 eV (0.7%), and more held layers by 0.07 eV (5.0%), where the percentages are of those energies' mean size. The film is taken to be this form of the crystal, though it may grow in another, or be amorphous.", "method": "Plane-wave PAW DFT. rev-vdW-DF2 made the structures and vibrations, from starts that learned potentials proposed, and r²SCAN+rVV10, optB88-vdW and RPBE are single points on those structures. optB88-vdW is close kin to rev-vdW-DF2, so their agreement shows little, and RPBE has no dispersion, so it binds large fragments too weakly. A star marks what is adsorbed. Each fragment is alone in its cell on a clean face, where a film that grows is crowded and rough. Energies are electronic, with no zero-point energy unless they say so. The slab is Ni48Si24, with its lowest 32 atoms held, in a cell of 1.05 nm² by 25 Å, with a dipole correction. Its k-mesh is 2×2 shifted for structures and 3×3 for energies, which are extrapolated from a Gaussian smearing of 0.2 eV. Each energy had a search for lower electronic states. rev-vdW-DF2's also tested for a magnet, and the other methods have spin only where it found one. Free molecules and solids were relaxed in rev-vdW-DF2 too, in cells and meshes of their own, and each method has one cutoff for them and the slab. Atoms count as bonded within 1.22 times the sum of their covalent radii plus 0.1 Å, and hollows of different stacking aren't told apart. Wavenumbers are with the slab held still, so by the reduced mass the stretch of a bond to one of its atoms is too low, by up to about half where that atom is much the lighter.", "search": "The learned potential PET-MAD relaxed 112 starts, which were made by bringing the free molecule down onto the face, so a form that lies behind a barrier isn't among them. It then tried 96 changes to the lowest. Another learned potential relaxed 144 more starts. DFT relaxed 5 of the proposed structures.", "known_errors": ["Against 9 binding energies of H, O and small molecules on Ru, Rh and Ir, derived from measurements, the mean absolute error was 0.33 eV (29% of the mean size) in rev-vdW-DF2, 0.49 (43%) in r²SCAN+rVV10, 0.33 (29%) in optB88-vdW and 0.29 (25%) in RPBE. In rev-vdW-DF2, all of them were too strong. RPBE's error is mostly that of NH₃ and two alkanes, which it binds too weakly or not at all. In rev-vdW-DF2, 7 differences between them of over 0.2 eV (0.61 on average) were 25% off, and 100% had the right sign. So rev-vdW-DF2 missed our pass mark (0.2 eV and 25%, with differences under 50% off and 85% right in sign). Trends between faces are barely tested. No measured case had a halogen, a precursor or a large ligand, or was on Mo or a compound.", "A random 75 early fragments were searched again, about three times as hard and from another seed. In rev-vdW-DF2 that found a state over 0.1 eV lower (3% of a mean formation energy) in 6 of them, by at most 0.8 eV. The larger ones among them had had about 50 to 65 starts on PET-MAD, where later ones have 112."], "first_starts_that_became_something_else_on_PET-MAD": {"[I][Si]1234([I])[CH]5[CH]1[CH]2[CH]3[CH]54* + I*": 1, "cyclo[CH(SiI2)CHCHCHCH]* + I*": 1}, "adsorption_energy_eV": {"reaction": "cyclo[CH(SiI3)CHCHCHCH](g) → cyclo[CH(SiI3)CHCHCHCH]*", "rev-vdW-DF2": -2.73, "r²SCAN+rVV10": -2.97, "optB88-vdW": -2.63, "RPBE": -0.63, "range": "2.34 eV, 104% of their mean size (0.34 eV without RPBE)", "signs": "agree"}, "formation_energy_eV": {"reaction": "3 HI(g) + SiH4(g) + 5 CH4(g) → cyclo[CH(SiI3)CHCHCHCH]* + 11 H2(g)", "rev-vdW-DF2": 1.08, "r²SCAN+rVV10": 1.53, "optB88-vdW": 1.09, "RPBE": 4.25, "range": "3.17 eV, 159% of their mean size (0.45 eV without RPBE)", "signs": "agree"}, "desorption": {"about": "Whole, by detailed balance with an ideal gas, assuming that every collision sticks with no barrier, on 15 sites a nm². It may react sooner. The adsorbate's atoms vibrate harmonically on a rigid slab, with imaginary modes and those under 50 cm⁻¹ raised to that, which understates the entropy of what is loosely bound.", "°C": [200, 300, 400], "rev-vdW-DF2_zero_point_change_on_adsorbing_eV": -0.01, "free_energy_of_adsorption_at_10_Pa_eV": {"rev-vdW-DF2": [-1.16, -0.84, -0.52], "r²SCAN+rVV10": [-1.4, -1.08, -0.76], "optB88-vdW": [-1.06, -0.74, -0.42]}, "log10_rate_constant_per_s": {"rev-vdW-DF2": [-8.8, -3.8, -0.4], "r²SCAN+rVV10": [-11.3, -5.9, -2.2], "optB88-vdW": [-7.7, -2.9, 0.4], "range": [3.6, 3.0, 2.6]}, "unbound_at_this_structure_or_too_weakly_bound_for_a_rate_in": ["RPBE"]}, "in_rev-vdW-DF2": {"bonded": "I to 1 Ni (×2); C to 1 Ni (×4)", "bonds_to_the_slab_Å": {"I1–Ni(s)": [2.62], "I3–Ni(s)": [2.62], "C7–Ni(s)": [2.08], "C9–Ni(s)": [2.12], "C11–Ni(s)": [2.12], "C13–Ni(s)": [2.08]}, "own_bonds_Å": {"I1–Si2": 2.57, "Si2–I3": 2.57, "Si2–I4": 2.47, "Si2–C5": 1.89, "C5–C7": 1.52, "C7–C9": 1.42, "C9–C11": 1.48, "C5–C13": 1.52, "C11–C13": 1.42}, "bader_charge_e": -0.25, "bader_charges_e": {"I1": -0.28, "Si2": 1.6, "I3": -0.28, "I4": -0.42, "C5": -0.66, "C7": -0.13, "C9": -0.1, "C11": -0.1, "C13": -0.14}, "work_function_eV": {"clean": 4.95, "with_it": 4.17}, "d_band_centre_of_the_bonded_atoms_when_clean_eV": -1.49, "largest_move_of_a_slab_atom_Å": 0.34, "wavenumbers_cm-1": "23 24 29 37 64 65 82 84 93 141 153 219 239 288 305 365 377 465 558 659 715 726 748 762 837 868 931 960 981 1054 1071 1128 1153 1231 1303 1332 1388 2763 3064 3066 3091 3102", "poses_and_their_eV_above_it_on_the_structures_mesh": [["I to 1 Ni (×2); C to 1 Ni (×4)", 0.0], ["I to 1 Ni (×2); C to 1 Ni (×4)", 0.1], ["I to 1 Ni (×2); C to 1 Ni (×4)", 0.11], ["I to 1 Ni (×2); C to 1 Ni (×2)", 0.3], ["I to 1 Ni; C to 1 Ni (×4)", 0.45]], "structure_Å": "I1 0.00 0.00 2.25; Si2 -0.49 2.38 3.08; I3 -2.89 2.74 2.25; I4 -0.13 2.76 5.49; C5 0.51 3.44 1.86; H6 0.05 2.95 0.97; C7 0.27 4.94 1.87; H8 -0.65 5.37 2.27; C9 1.53 5.59 1.92; H10 1.70 6.59 2.32; C11 2.60 4.57 1.92; H12 3.60 4.79 2.32; C13 2.02 3.28 1.87; H14 2.50 2.38 2.27; Ni(s) 0.07 0.25 -0.35; Ni(s) -2.65 2.82 -0.35; Ni(s) 0.53 5.96 0.08; Ni(s) 3.03 3.59 0.08"}, "run_times": ["a search for a fragment's poses with the learned potential PET-MAD (86 atoms): 1,298 s on 16 vCPUs (Intel Xeon).", "relaxations with a learned potential, and not DFT (86 atoms): 27 s on one shared H100.", "rev-vdW-DF2 relaxation of a slab, 6 runs (72 to 86 atoms): 23 to 490 s each on 16 vCPUs (AMD EPYC, Intel Xeon).", "rev-vdW-DF2 single point on a slab, with a search for lower electronic states, 3 runs (72 to 86 atoms): 17 to 449 s each on 16 vCPUs (AMD EPYC).", "r²SCAN+rVV10 single point on a slab, with a search for lower electronic states, 2 runs (72 to 86 atoms): 100 to 837 s each on 16 vCPUs (AMD EPYC, Intel Xeon).", "optB88-vdW single point on a slab, with a search for lower electronic states, 2 runs (72 to 86 atoms): 37 to 59 s each on 16 vCPUs (AMD EPYC).", "RPBE single point on a slab, with a search for lower electronic states, 2 runs (72 to 86 atoms): 30 to 59 s each on 16 vCPUs (AMD EPYC, Intel Xeon).", "rev-vdW-DF2 force constants of an adsorbate by finite differences in the DFT code, 3 runs (86 atoms): 387 to 550 s each on 16 vCPUs (AMD EPYC)."]}